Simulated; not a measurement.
{"formula": "Mg4In7Al", "space_group": "P-3m1", "property": "relaxed structure and formation energy", "method": {"name": "r²SCAN", "program": "dft", "known_error": "On alloys and other crystals with few anions or none in our tests, it missed measured formation enthalpies by 0.05 eV per atom and volumes by 1.5% on average. Its competing phases and elements may have used any of our builds. Put on one zero, their energies agreed within 0.13 meV per atom in nine of ten, but about one magnetic run in fifty ended in another state."}, "notes": ["A learned potential took the relaxation's first steps, and DFT finished it. No distortion of lower symmetry was looked for, except any that an order of spins or orbitals brings, so the crystal may be unstable against one.", "The hull is built from a list of measured and predicted phases of these elements, in the same method. Most of those were relaxed by a learned potential and then loosely by DFT, which in a few left the potential's cell as it was.", "The states at the Fermi level are averaged over about 0.1 eV.", "A label such as Mg1 counts that element's sites, in the structure's order.", "The formation energy is relative to hcp Mg, tetragonal In and fcc Al.", "Our list of phases has no other structure of this formula, so none was compared."], "structure": {"cell": {"a": 3.402, "c": 28.094}, "sites": [["Mg", "2d", "1/3", "2/3", 0.0833], ["Mg", "2d", "1/3", "2/3", 0.3395], ["In", "1a", 0, 0, 0], ["In", "2c", 0, 0, 0.2553], ["In", "2d", "1/3", "2/3", 0.5773], ["In", "2d", "1/3", "2/3", 0.8319], ["Al", "1b", 0, 0, 0.5]], "relaxed_in": "r²SCAN", "before_relaxation": {"source": "a calculated one from the Alexandria database", "space_group": "P-3m1", "cell": {"a": 3.389, "c": 29.237}, "sites": [["Mg", "2d", "1/3", "2/3", 0.0844], ["Mg", "2d", "1/3", "2/3", 0.3374], ["In", "1a", 0, 0, 0], ["In", "2c", 0, 0, 0.2547], ["In", "2d", "1/3", "2/3", 0.5787], ["In", "2d", "1/3", "2/3", 0.8324], ["Al", "1b", 0, 0, 0.5]]}}, "values": {"formation_energy_eV_per_atom": -0.036, "energy_above_hull_meV_per_atom": 65, "cohesive_energy_eV_per_atom": 2.31, "band_gap_eV": 0.0, "states_at_fermi_level_per_eV_per_atom": 0.42, "unenhanced_sommerfeld_coefficient_mJ_per_K2_per_mol_of_atoms": 0.99, "density_g_per_cm3": 5.47, "volume_Å3_per_atom": 23.47, "magnetic_order": "none", "dimensions_of_bonding": 3, "is_polar": false, "nearest_neighbours_Å": {"In–Al": 2.93, "Mg–In": 3.05}, "neighbours": {"Mg1 and Mg2": "6 In at 3.05 to 3.09 Å and 6 Mg at 3.40 Å [cuboctahedron]", "In1": "6 Mg at 3.06 Å and 6 In at 3.40 Å [cuboctahedron]", "In2 and In4": "3 Mg at 3.08 to 3.09 Å and 9 In at 3.14 to 3.40 Å [cuboctahedron]", "In3": "3 Al at 2.93 Å, 3 Mg at 3.05 Å and 6 In at 3.40 Å [cuboctahedron]", "Al": "6 In at 2.93 Å"}, "shortest_distances_of_other_pairs_Å": {"Al–Al": 3.4}, "lowest_mixture_of_other_formulas": [{"formula": "Mg3In4", "space_group": "Cmmm", "share_of_atoms": 0.5, "formation_energy_eV_per_atom": -0.123, "structure_is_by_analogy": true}, {"formula": "Mg2In5", "space_group": "P4/mbm", "share_of_atoms": 0.417, "formation_energy_eV_per_atom": -0.096, "structure_is_by_analogy": true}, {"formula": "Al", "share_of_atoms": 0.083}], "energy_above_that_mixture_meV_per_atom": 65}, "notes_on_the_results": {"notes": ["No moments survive from a start with parallel spins."]}, "run_times": {"relaxation_and_ground_state": ["The learned potential PET-MAD, first guess at the structure, which DFT may not use (12 atoms): 12 s on 4 vCPUs (AMD EPYC).", "r²SCAN single point, 3 runs (12 atoms): from 9 s (144 k-points, light settings) to 13 s (144 k-points, spin-polarised, light settings) on 4 vCPUs (AMD EPYC), summing to 35 s.", "r²SCAN single point (12 atoms, 441 k-points): 8 s on 16 vCPUs (AMD EPYC).", "r²SCAN relaxation, 2 runs (12 atoms): 11 s (144 k-points, 8 steps) and 17 s (441 k-points, 6 steps) on 16 vCPUs (AMD EPYC).", "r²SCAN single point with band energies (12 atoms, 225 k-points, bands at 107 k-points): 13 s on 16 vCPUs (AMD EPYC).", "Together these used 16 vCPU-minutes."]}}